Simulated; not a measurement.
{"film": "amorphous In–Ga–Zn oxide (In:Ga:Zn = 2:1:3)", "defect": "one added H", "method": "Plane-wave PAW DFT in VASP 6.6.1, with the potentials In_d, Ga_d_GW, Zn, O and H, at 450 eV, in a periodic amorphous cell of about 72 metal atoms, made self-consistent at the one k-point (¼, ¼, ¼). Each run begins with a rough one in PBEsol, which in a charged cell gives a BRMIX warning, as it starts from neutral atoms. Every run is a single point at a structure that r²SCAN relaxed in our DFT code, in a cell that a learned potential had quenched. A defect's structure is a minimum from a search about one site. It needn't be the lowest there, nor its charge the stable one. The cell has one defect for about 100 O, and a uniform background cancels any charge. Its O are matched to the perfect film's by the least movement, which also names any vacant site, and a distance from the defect is from the nearest of that site and its H. r²SCAN and LAK are meta-GGAs, and HSE06 is a screened hybrid. A shift is a core electron's binding energy, as XPS sees it, less its element's mean in the perfect cell. An initial-state shift has no hole, and is that of the depth of r²SCAN's 1s level, for the metals too. A shift with the hole comes from the cost in total energy of taking an electron from one atom's O 1s, In 3d, Ga 2p or Zn 2p shell and out of the cell, while the valence electrons relax, without spin, and the atoms and the other core electrons are held. That cost less the 1s level's depth is set against its mean over eight O, or two atoms of that metal, drawn at random from the perfect cell, and the difference is added to the initial-state shift. A defect's cell is aligned with the perfect one on the levels of the half of the atoms that lie furthest from the defect. The atoms described are any hydroxyl's O, the nearest metal to any H on metal and, where electrons are trapped, the nearby metal or pair of metals whose spheres gain most s electrons in r²SCAN. Beside an H, those must also match the metals that hold the electrons in our DFT code. If that leaves no O or no metal, the most changed one is added, which is that within 4 Å whose 1s level the defect moves most, up or down. In, Ga and Zn count as bonded to O within 2.65, 2.35 and 2.5 Å, and to H within 2.45, 2.2 and 2.25, and H to O within 1.3.", "film's_making": "The film is modelled by 7 cubic, periodic and stoichiometric cells of 162 atoms, with no surface and no hydrogen of their own. A learned potential cooled each from a melt, at 10 K/ps from 1,900 to 700 K, at no pressure. 3 more of this film's cells were dropped for beginning to crystallise. r²SCAN relaxed the cells to zero pressure, though a cube keeps a shear stress of about 1 GPa, and aged them: it put a vacancy (neutral, and +2) or a proton at each O, or a hydride beside each metal atom, relaxed, undid that and relaxed again, and kept any form that was over 0.04 eV lower with no O–O or metal–metal bond. A wider search can still find lower ones. A sputtered or ALD film isn't made so, and its structure may differ.", "known_errors": "An initial-state shift can have the wrong sign beside a defect: in our first 450 or so defects, r²SCAN's hole added 0.4 to 1.0 eV at a hydroxyl, and took 0.3 to 1.0 eV from a metal with trapped electrons, 0.2 ± 0.1 from a hydride's metal and 0.1 ± 0.2 from an O beside a vacancy. Beside a charged defect that was alone, with no free carriers, the shifts would be roughly 0.2 eV higher for each positive charge and lower for each negative one, which can be 100% of them, and that isn't added. The few drawn atoms leave the zero of the shifts with a hole unsure by about 0.04 eV, or 8% of a shift of 0.5 eV. In five defects' cells, a cutoff of 600 eV or four k-points moved r²SCAN's shifts by at most 0.01 eV, or 2% of their mean size. Between gases, such shifts were within about 5% of those of PySCF with all electrons, though each metal had only two or three gases. No larger cell was tried, and no second code has repeated a film.", "lab_check": "Against hydroxyls' measured O 1s shifts in eight crystalline hydroxides and oxyhydroxides, r²SCAN's were 14% (0.16 eV) off on average, mostly too small, which passes our bar of 25%. LAK's and HSE06's were 12% off. In amorphous InGaZnO₄, ZnGa₂O₄ and ZnAl₂O₄, seven separations of O 1s from a metal's line, less the same in that metal's own oxide, were 92% (0.23 eV) off in r²SCAN, which misses that bar, though the sources themselves scatter by 0.1 to 0.3 eV. The shifts of metal–metal bonds in GaSe and InSe had the right sign and were 33% too small, but are too few for a test. No shift at a vacancy or a hydride was checked.", "series": "XPS shifts: added H atoms in amorphous In–Ga–Zn oxide (In:Ga:Zn = 2:1:3)", "cell": {"name": "cell 2, site 126", "atoms_with_no_defect": "In24 Ga12 Zn36 O90", "side_Å": 12.63, "film's_density_g/cm³": 6.06}, "charge": "−1", "hydrogen_is": "a hydroxyl", "atoms_within_4_Å_of_the_defect_or_described_below,_by_their_numbers_in_this_cell,_xyz_in_Å": "H 162: 0.00 0.00 0.00; O 131: 0.51 0.71 -0.46; O 72: -1.69 -0.64 0.86; In 0: -1.00 2.08 -0.98; O 148: 0.05 -2.66 -0.24; Zn 46: -0.59 -2.20 1.53; In 19: 1.87 1.89 0.88; O 152: 0.78 0.92 2.54; In 4: -1.28 0.69 2.43; O 130: -1.31 2.45 1.15; In 12: 1.51 -2.15 -1.60; O 126: 2.87 0.02 1.19; Zn 39: -3.02 -0.67 -0.59; Zn 65: 1.79 -0.77 2.63; O 77: 2.70 -0.48 -1.89; O 127: -3.01 1.33 -0.97; O 101: 0.60 3.13 -1.76; In 16: -0.90 -0.74 -3.49; O 119: 1.14 -2.54 2.50; In 11: 2.19 1.62 -2.62; O 159: -1.09 -1.11 3.57; O 114: 3.18 2.17 -0.78", "about_this_form": ["In r²SCAN this form's highest filled level lies over the conduction edge or within 0.3 eV of it, so in a larger cell the band may take its electrons.", "Its H is bonded as at charge +1, and metals nearby trap the two further electrons. Except in Ga-rich films with no In, such forms nearly always lie over their site's form at +1 in HSE06, even with the Fermi level at the conduction edge.", "The film doesn't go back once this defect is undone, so its changes include a lasting rearrangement."], "atoms": [{"line": "O 1s of atom 131", "is": "a hydroxyl's O", "neighbours_(and_how_many_O_each_metal_has)": "In at 2.11 Å (5 O), In at 2.25 Å (6 O); H at 0.980 Å", "from_the_defect_Å": 0.98, "in_the_perfect_film": "In at 2.07 Å (5 O), In at 2.16 Å (5 O), In at 2.21 Å (6 O), Zn at 2.37 Å (6 O)", "moved_from_there_Å": 2.65, "initial-state_shift_in_r²SCAN_eV": 0.37, "of_which_the_change_from_the_perfect_film_eV": 0.5, "shift_with_the_hole_eV": {"r²SCAN": 0.93, "LAK": 1.07, "HSE06": 0.93}}, {"line": "In 3d of atom 16", "is": "a metal with a share of the trapped electrons", "neighbours": "O at 2.19, 2.31, 2.38 and 2.46 Å; nearest metal Zn at 3.14 Å", "from_the_defect_Å": 3.68, "in_the_perfect_film": "O at 2.07, 2.09, 2.13, 2.17 and 2.20 Å; nearest metal Ga at 3.00 Å", "moved_from_there_Å": 0.58, "s_electrons_gained_in_r²SCAN": 0.26, "initial-state_shift_in_r²SCAN_eV": 0.15, "of_which_the_change_from_the_perfect_film_eV": -0.02, "shift_with_the_hole_eV": {"r²SCAN": -0.65, "LAK": -0.66, "HSE06": -0.76}}], "other_atoms_within_4_Å": {"columns": "the atom (and its neighbours), its distance from the defect in Å, its initial-state shift in r²SCAN, and the change in that from the perfect film, in eV", "rows": ["O 72 (InZn2, was In2Zn2) 2.00 -0.48 -0.03", "In 0 (5 O, was 6 O) 2.51 -0.06 0.18", "O 148 (In2Zn) 2.67 -0.46 -0.30", "Zn 46 (5 O) 2.74 -0.53 -0.20", "In 19 (6 O) 2.80 0.11 0.05", "O 152 (In2Zn2) 2.81 -0.07 -0.03", "In 4 (5 O) 2.84 -0.09 0.12", "O 130 (In2Zn2) 3.01 0.06 0.10", "In 12 (5 O) 3.07 0.19 -0.11", "O 126 (In2Zn2) 3.11 -0.25 -0.03", "Zn 39 (4 O, was 6 O) 3.15 -0.09 0.38", "Zn 65 (4 O) 3.28 0.10 -0.02", "O 77 (In3Zn) 3.34 -0.17 0.01", "O 127 (InGaZn2) 3.43 0.20 0.29", "O 101 (In3Zn, was In4) 3.65 -0.43 -0.50", "O 119 (InZn3) 3.74 -0.12 0.14", "In 11 (6 O) 3.78 0.26 -0.02", "O 159 (InGaZn2) 3.90 0.00 -0.21", "O 114 (In2Ga) 3.93 -0.03 0.25"]}, "initial-state_shifts_in_r²SCAN_of_the_cell's_89_O_other_than_a_hydroxyl's": {"mean_change_from_the_perfect_film_of_the_11_within_4_Å_eV": -0.03, "greatest_eV": {"here": 0.71, "at_the_same_sites_in_the_perfect_film": 0.79}, "number_over_+0.8_eV": {"here": 0, "at_the_same_sites_in_the_perfect_film": 0}}, "rough_addition_to_the_shifts_beside_the_defect_if_it_were_alone,_with_no_background_or_free_carriers,_as_a_point_charge_in_the_film's_calculated_static_permittivity_eV": -0.19, "mean_seconds_for_one_hole_on_16_vCPUs,_with_the_last_two_starting_from_r²SCAN's_orbitals": {"the start in PBEsol": 308, "r²SCAN": 464, "LAK": 601, "HSE06": 3162}, "run_times": ["r²SCAN ground state, with core levels and field gradients, in VASP, 2 runs (162 to 163 atoms): 552 to 1,687 s each on 16 vCPUs (AMD EPYC, Intel Xeon).", "single points with a core hole in r²SCAN, then LAK, then HSE06, in VASP, 2 runs (163 atoms): 4,360 to 4,715 s each on 16 vCPUs (AMD EPYC, Intel Xeon).", "LAK ground state, with core levels and field gradients, in VASP (163 atoms): 677 s on 16 vCPUs (Intel Xeon).", "HSE06 ground state, with core levels and field gradients, in VASP (163 atoms): 3,551 s on 16 vCPUs (Intel Xeon)."]}